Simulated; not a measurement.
{"formula": "Pd5GeSb", "space_group": "P4/mmm", "property": "relaxed structure and formation energy", "method": {"name": "r²SCAN", "program": "dft", "known_error": "On alloys and other crystals with few anions or none in our tests, it missed measured formation enthalpies by 0.05 eV per atom and volumes by 1.5% on average. Its competing phases and elements may have used any of our builds. Put on one zero, their energies agreed within 0.13 meV per atom in nine of ten, but about one magnetic run in fifty ended in another state."}, "notes": ["A learned potential took the relaxation's first steps, and DFT finished it. No distortion of lower symmetry was looked for, except any that an order of spins or orbitals brings, so the crystal may be unstable against one.", "The values with spin–orbit coupling rest on a further run, with no atom moved. All the others leave it out.", "The hull is built from a list of measured and predicted phases of these elements, in the same method. Most of those were relaxed by a learned potential and then loosely by DFT, which in a few left the potential's cell as it was.", "In our tests the cohesive energies of 22 transition metals missed by 0.4 eV per atom on average, and a compound carries its elements' errors in proportion.", "The states at the Fermi level are averaged over about 0.1 eV.", "A label such as Pd1 counts that element's sites, in the structure's order.", "The formation energy is relative to fcc Pd (ferromagnetic in r²SCAN, unlike the real metal; the moments lower that metal by about 10 meV per Pd atom), diamond Ge and rhombohedral Sb.", "Our list of phases has no other structure of this formula, so none was compared."], "structure": {"cell": {"a": 4.022, "c": 7.025}, "sites": [["Pd", "1a", 0, 0, 0], ["Pd", "4i", 0, 0.5, 0.2884], ["Ge", "1b", 0, 0, 0.5], ["Sb", "1c", 0.5, 0.5, 0]], "relaxed_in": "r²SCAN", "before_relaxation": {"source": "a calculated one, made by putting other elements into a structure from the Materials Project or the Crystallography Open Database and relaxing it with the learned potential PET-OMat", "space_group": "P4/mmm", "cell": {"a": 4.048, "c": 7.119}, "sites": [["Pd", "1a", 0, 0, 0], ["Pd", "4i", 0, 0.5, 0.2885], ["Ge", "1b", 0, 0, 0.5], ["Sb", "1c", 0.5, 0.5, 0]]}}, "values": {"formation_energy_eV_per_atom": -0.452, "energy_above_hull_meV_per_atom": 17, "cohesive_energy_eV_per_atom": 4.3, "band_gap_eV": 0.0, "states_at_fermi_level_per_eV_per_atom": 0.38, "unenhanced_sommerfeld_coefficient_mJ_per_K2_per_mol_of_atoms": 0.89, "density_g_per_cm3": 10.62, "volume_Å3_per_atom": 16.23, "magnetic_order": "none", "formation_energy_with_spin_orbit_eV_per_atom": -0.446, "band_gap_with_spin_orbit_eV": 0.0, "states_at_fermi_level_with_spin_orbit_per_eV_per_atom": 0.38, "dimensions_of_bonding": 3, "is_polar": false, "nearest_neighbours_Å": {"Pd–Ge": 2.5, "Pd–Sb": 2.84}, "neighbours": {"Pd1": "4 Sb at 2.84 Å and 8 Pd at 2.85 Å [cuboctahedron]", "Pd2": "2 Ge at 2.50 Å (107° apart), 7 Pd (4 at 2.84, 2 at 2.85 and 1 at 2.97 Å) and 2 Sb at 2.85 Å", "Ge": "8 Pd at 2.50 Å [cube]", "Sb": "12 Pd (4 at 2.84 and 8 at 2.85 Å) [cuboctahedron]"}, "lowest_mixture_of_other_formulas": [{"formula": "Pd20Sb7", "space_group": "R-3", "share_of_atoms": 0.551, "formation_energy_eV_per_atom": -0.439, "structure_is_from": "the Materials Project"}, {"formula": "Pd2Ge", "space_group": "P-62m", "share_of_atoms": 0.331, "formation_energy_eV_per_atom": -0.522, "structure_is_from": "the Materials Project"}, {"formula": "Pd21Ge8", "space_group": "I4_1/a", "share_of_atoms": 0.118, "formation_energy_eV_per_atom": -0.468, "structure_is_from": "the Materials Project"}], "energy_above_that_mixture_meV_per_atom": 17}, "notes_on_the_results": {"notes": ["The relaxed crystal is itself among the listed phases, one from Alexandria.", "No lower state came from starting with parallel spins."]}, "run_times": {"relaxation_and_ground_state": ["The learned potential PET-MAD, first guess at the structure, which DFT may not use (7 atoms): 14 s on 4 vCPUs (AMD EPYC).", "r²SCAN single point, 5 runs (7 atoms): from 7 s (294 k-points, light settings) to 14 s (720 k-points) on 4 vCPUs (AMD EPYC), summing to 53 s.", "r²SCAN relaxation (7 atoms, 384 k-points, 5 steps): 16 s on 4 vCPUs (AMD EPYC).", "r²SCAN single point with band energies (7 atoms, 384 k-points, bands at 175 k-points): 15 s on 4 vCPUs (AMD EPYC).", "r²SCAN single point with density of states (7 atoms, 196 k-points, 1,568-point k-mesh for the density of states): 12 s on 4 vCPUs (AMD EPYC).", "r²SCAN+SOC single point with density of states (7 atoms, 196 k-points, 1,568-point k-mesh for the density of states): 13 s on 16 vCPUs (AMD EPYC).", "Together these used 11 vCPU-minutes."]}}